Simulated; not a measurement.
{"property": "adsorption energy", "adsorbate": "C6H6", "adsorbate_name": "benzene", "adsorbate_formula": "C6H6", "surface": "Ru(0001), with a full layer of H in fcc hollows", "series": ["Adsorption of substituted benzenes on Ru(0001), with a full layer of H in fcc hollows, changing the substituent", "Adsorption of aromatic rings on Ru(0001), with a full layer of H in fcc hollows, changing the ring", "Adsorption of C6H6 on Ru(0001), changing how the surface is ended"], "definition": "The energy of the slab with one adsorbate, less those of the relaxed clean slab and the free adsorbate, so that a negative one means binding. It has no zero-point, thermal or spin–orbit term.", "method": "Plane-wave PAW DFT, with a dipole correction and Gaussian smearing of 0.2 eV, extrapolated to none. r²SCAN+rVV10 relaxed the slabs at a cutoff of 570 eV with a shifted 2×2 mesh, and their energies are single points with a shifted 3×3 mesh. rev-vdW-DF2 and vdW-DF2 each relaxed the lowest structure and its references again, with no search of its own (so a looser form may be lower in it) and with the slab scaled to its own lattice, at 510 eV (570 for vdW-DF2). The free adsorbate is in a box, at Γ with 0.01 eV of smearing, relaxed from a conformer that the learned potential OrbMol chose. The DFT code's cutoffs are the middle of a smooth edge, and its single points have its search for lower electronic states. The slab's runs have no spin.", "slab": "The slab was cut from the bulk crystal, with 4 atomic layers. The lowest 2 are held at the bulk's places. Its cell has 64 Ru and 16 H, and one adsorbate on one side, which is 0.99 per nm².", "search": "The learned potential PET-MAD with D3 and another learned potential proposed poses from 240 starts and 48 further moves. DFT took a few steps in 10 trials, and went on to relax 2. The search was for the whole molecule, and didn't look for its reactions, whose products may lie much lower. Starts were put in contact, so a barrier may lie between the gas and a structure here.", "known_errors": "This sort of face wasn't checked against measurements. On others r²SCAN+rVV10 mostly bound small adsorbates too strongly, with mean errors of 23% for atoms, radicals and CO on bare metals, 31% for other molecules there and 41% on bare conducting compounds. Against the RPA on its own structures, on Cu, Ru, Mo and TiN, r²SCAN+rVV10 bound molecules more strongly by 0.42 eV on average (44%, in 38 cases), and atoms and radicals by 0.45 eV (12%, in 17). rev-vdW-DF2 did so by 21% and 13%. In 70 random cases, two searches that were at least as thorough as this one differed by over 0.05 eV in five (by up to 1.2 eV, or about 50%), and in a sixth only one of them found a minimum with the molecule whole. So a lower structure is missed in a few per cent or more. In 25 cases, 1.3 to 2 times the area moved the energy by 0.02 eV on average (1%), and 0.19 at most. On ten metallic faces two more held layers moved CO's and O's energies by 0.06 eV on average (2%), and by 0.13 at most.", "adsorption_energy_eV": {"r²SCAN+rVV10": -0.57, "rev-vdW-DF2": -0.47, "vdW-DF2": -0.43}, "agreement": "The 3 functionals agree on the sign. They span 0.14 eV, or 25% of r²SCAN+rVV10's value.", "log10_of_the_desorption_rate_per_s": {"about": "Only an estimate, which takes the binding energy for the barrier. Its prefactor of 1e16 per second is assumed, and could be off by two or three powers of ten. Each 0.1 eV of error in the energy is about another, and r²SCAN+rVV10 mostly binds too strongly, so the true rate is probably higher, and may lie outside the range. A reaction may come first.", "150 °C": {"r²SCAN+rVV10": 9, "range_over_the_functionals": [9, 11]}, "300 °C": {"r²SCAN+rVV10": 11, "range_over_the_functionals": [11, 12]}}, "in_r²SCAN+rVV10": {"geometry": {"about": "A bond here is a distance within 0.4 Å of the sum of two covalent radii, or 0.3 Å with H.", "binding": "No atom of it is within bonding distance of the surface, and it has no ordinary hydrogen bond.", "pair_that_comes_nearest_to_a_bond_ang": {"adsorbate C to surface Ru": 3.74}, "height_of_its_lowest_C_over_the_outermost_Ru_ang": 3.74, "largest_move_in_the_slab_but_for_H_ang": {"Ru": 0.0}, "shortest_distance_to_its_periodic_images_ang": 6.5}, "parts_of_the_energy_eV": {"straining_the_slab": 0.0, "straining_the_adsorbate": 0.0, "joining_the_two_in_those_shapes": -0.57}, "rVV10's_term_within_the_whole_eV": -0.42, "bader_charges_e": {"net_on_the_adsorbate's_atoms": 0.03}, "dipole_of_the_free_adsorbate_debye": 0.0, "work_function_clean_and_covered_eV": [5.08, 4.86], "d_band_centre_of_the_clean_site_from_the_fermi_level_eV": {"Ru": -1.82}, "structure": {"about": "In Å, from the slab's nearest atom, with z along the outward normal.", "cell_ang": [[10.788, 0.0, 0.0], [-5.394, 9.343, 0.0], [0.0, 0.0, 28.0]], "adsorbate": ["C -1.46 -0.66 2.71", "C -2.66 -1.36 2.71", "C -3.87 -0.67 2.71", "C -3.88 0.72 2.71", "C -2.68 1.42 2.71", "C -1.47 0.73 2.71", "H -0.52 -1.20 2.70", "H -2.66 -2.45 2.71", "H -4.81 -1.22 2.71", "H -4.82 1.26 2.70", "H -2.68 2.50 2.69", "H -0.53 1.28 2.69"], "nearest_atoms_of_the_slab": ["H 0.00 0.00 0.00", "H -1.36 2.35 0.00", "H -1.35 -2.34 0.00", "H -4.06 2.35 0.00", "H -4.07 -2.34 0.00", "H -5.42 0.00 0.00", "H -2.71 0.00 -0.01", "H 1.33 2.34 0.01", "H -2.71 4.68 0.01", "H 1.34 -2.33 0.01", "H -6.75 2.34 0.01", "H -2.71 -4.66 0.01", "H -6.75 -2.33 0.01", "Ru -1.36 0.78 -1.03", "Ru -4.06 0.78 -1.03", "Ru -2.71 -1.55 -1.03", "Ru -2.71 3.12 -1.03", "Ru -0.01 -1.55 -1.03", "Ru -5.41 -1.55 -1.03"]}}, "as_the_other_functionals_relaxed_it": {"rev-vdW-DF2": {"lattice_longer_by_percent": 0.5, "distance_from_its_C_to_Ru_ang": 3.8}, "vdW-DF2": {"lattice_longer_by_percent": 3.6, "distance_from_its_C_to_Ru_ang": 3.97}}, "orbital_levels_from_the_vacuum_eV": {"about": "An empty level within 1.2 eV of the vacuum is left out.", "r²SCAN+rVV10": {"free_adsorbate": {"highest_filled": -6.51}}}, "runs_below": "They are those on the slab with its adsorbate, and any that ran out of memory. The references' had like inputs, and are left out with their warnings. The first steps were stopped after six on purpose, which the DFT code can call a failure.", "run_times": ["relaxations with a learned potential, and not DFT (92 atoms): 26 s on one shared H100.", "search for poses with the learned potential PET-MAD-S 1.6.0 and D3 (92 atoms): 1,778 s on 16 vCPUs (AMD EPYC).", "r²SCAN+rVV10 first steps from several poses in the DFT code, 3 runs (92 atoms): 822 to 1,404 s each on 8 vCPUs (AMD EPYC).", "r²SCAN+rVV10 relaxation, 2 runs (92 atoms): 120 to 597 s each on 8 vCPUs (AMD EPYC).", "r²SCAN+rVV10 single point (92 atoms): 636 s on 8 vCPUs (AMD EPYC).", "rev-vdW-DF2 relaxation (92 atoms): 568 s on 8 vCPUs (AMD EPYC).", "rev-vdW-DF2 single point (92 atoms): 139 s on 8 vCPUs (AMD EPYC).", "vdW-DF2 relaxation (92 atoms): 433 s on 8 vCPUs (AMD EPYC).", "vdW-DF2 single point (92 atoms): 166 s on 8 vCPUs (AMD EPYC)."]}